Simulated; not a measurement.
{"formula": "Ba2MnTe3", "space_group": "Pnma", "property": "electronic permittivity and Born charges", "method": {"name": "HSE06 perturbation theory, with the ions held, on the structure from r²SCAN+rVV10, in its magnetic order and averaged over that order's domains", "program": "dft", "known_error": "In our tests of HSE06 on 15 magnetic insulators, beside four in which it gave no value or didn't finish, the electronic permittivity was typically 6% from the measured one, and no crystal's mean error was much over 10%, except in two compounds of Eu, whose values were 20 and 51% too high."}, "notes": ["The indices and the reflectance, at normal incidence, hold well below the gap and above the vibrations, and the polarisability is by Clausius and Mossotti's relation. A single permittivity is a mean over directions, and the single index and the reflectance follow from the mean electronic permittivity. The principal indices are listed lowest first, and the birefringence is their spread.", "Tensors have x along a and y in the plane of a and b, and a Born tensor is that of the atom at its site's listed position, with a row for each direction of the field. An element's sites are numbered in the structure's order.", "The structure's stability wasn't tested in HSE06.", "The values leave out spin–orbit coupling.", "The remaining notes are on the crystal's structure and ground state.", "Without a U, the gap in r²SCAN+rVV10 of a compound with moments on an open d shell can be several times too narrow.", "With spin–orbit coupling a gap in r²SCAN+rVV10 is usually too narrow, so it needn't be nearer the real one than the gap without.", "r²SCAN+rVV10 can choose the wrong magnetic order, or give one to a crystal that really has none."], "caution": "Some of these results are doubtful; see the notes after them.", "values": {"electronic_permittivity": 6.07, "refractive_index": 2.46, "principal_refractive_indices": [2.454, 2.467, 2.474], "birefringence": 0.02, "reflectance_below_the_gap": 0.179, "electronic_polarisability_Å3_per_formula_unit": 32.7, "electronic_permittivity_tensor": [[6.02, 0, 0], [0, 6.12, 0], [0, 0, 6.08]], "born_charges_e": [{"site": "Ba1", "mean": 2.52, "tensor": [[2.51, 0, -0.4], [0, 2.85, 0], [-0.53, 0, 2.21]]}, {"site": "Ba2", "mean": 2.74, "tensor": [[2.83, 0, -0.06], [0, 2.28, 0], [-0.09, 0, 3.1]]}, {"site": "Mn", "mean": 1.78, "tensor": [[1.52, 0, -0.1], [0, 2.14, 0], [-0.08, 0, 1.69]]}, {"site": "Te1", "mean": -2.35, "tensor": [[-2.07, 0, -0.16], [0, -3.04, 0], [-0.15, 0, -1.94]]}, {"site": "Te2", "mean": -2.36, "tensor": [[-2.23, 0, 0.04], [0, -2.15, 0], [-0.07, 0, -2.69]]}, {"site": "Te3", "mean": -2.33, "tensor": [[-2.56, 0, 0.12], [0, -2.08, 0], [0.09, 0, -2.36]]}]}, "structure": {"cell": {"a": 9.706, "b": 4.737, "c": 18.956}, "sites": [["Ba", "4c", 0.0805, 0.25, 0.2121], ["Ba", "4c", 0.2481, 0.25, 0.9583], ["Mn", "4c", 0.1309, 0.25, 0.6354], ["Te", "4c", -0.0001, 0.25, 0.3993], ["Te", "4c", 0.186, 0.25, 0.7757], ["Te", "4c", 0.3802, 0.25, 0.5714]], "relaxed_in": "r²SCAN+rVV10", "starting_structure": "a measured one from the Crystallography Open Database"}, "ground_state": {"method": "r²SCAN+rVV10", "program": "dft", "energy_above_hull_meV_per_atom": 0, "magnetic_order": "antiferromagnetic"}, "notes_on_the_results": {"notes": ["The field's k-mesh was a little too coarse. So HSE06's response is corrected by half of the change that PBEsol+U shows from that mesh to a converged one, since HSE06's electronic permittivity changed by about that share in our tests. Uncorrected, the mean electronic permittivity is 5.96.", "The remaining notes are on the crystal's structure and ground state.", "The ground state's band edges weren't searched for again with spin–orbit coupling, so its gap with that may be too wide."]}, "run_times": {"this_property": ["HSE06 single point (48 atoms, 4 k-points, spin-polarised): 3.5 min on 16 vCPUs (AMD EPYC).", "HSE06 DFPT permittivity and Born charges with their ground state (48 atoms, 4 k-points, spin-polarised): 8.3 h on 32 vCPUs (AMD EPYC).", "PBEsol+U single point, 2 runs (48 atoms, spin-polarised): 22 s (8 k-points) and 56 s (24 k-points) on 16 vCPUs (AMD EPYC).", "PBEsol+U single point with band energies, 2 runs (48 atoms, 24 k-points, spin-polarised): 67 s (bands at 5 k-points) and 2.8 min (bands at 39 k-points) on 16 vCPUs (AMD EPYC).", "PBEsol+U DFPT permittivity and Born charges with their ground state (48 atoms, 4 k-points, spin-polarised): 27 min on 16 vCPUs (AMD EPYC).", "PBEsol+U DFPT permittivity and Born charges with their ground state (48 atoms, 16 k-points, spin-polarised): 3.1 h on 32 vCPUs (Intel Xeon).", "Together these used 374 vCPU-hours."]}}